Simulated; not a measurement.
{"formula": "SrMn4S8", "space_group": "R-3m", "property": "plasma frequency and Fermi velocity", "method": {"name": "r²SCAN", "program": "The DFT code and BoltzTraP2 26.3.1", "known_error": "In our tests on 28 metals, its plasma frequencies missed the measured ones by 13% in the median and were mostly too high, most of all in the magnets Fe and FeSn, at 1.7 and 2.6 times the measured."}, "notes": ["BoltzTraP2 interpolated the bands from 208 irreducible k-points. The sums over the Fermi surface are at 300 K, without spin–orbit coupling. The plasma frequency is Drude's, unscreened. All electrons are taken to have one mean free path λ, which isn't calculated. Correlations that make electrons heavier are left out.", "These are the figures of the magnetic order that is given, and can change much with that order.", "The remaining notes are on the crystal's structure and ground state.", "Without a U, r²SCAN can turn an insulating sulfide or selenide with moments into a metal, as r²SCAN did GaV₄S₈ in our tests, though most such metals had no gap in HSE06 either.", "r²SCAN can give a metal moments that are too large, or that the real one lacks, and can choose the wrong order."], "caution": "The crystal's structure or ground state is in some doubt; see the notes after the results.", "structure": {"cell": {"a": 6.92, "c": 21.363}, "sites": [["Sr", "3a", 0, 0, 0], ["Mn", "3b", 0, 0, 0.5], ["Mn", "9d", 0.5, 0, 0.5], ["S", "6c", 0, 0, 0.2275], ["S", "18h", 0.1715, 0.8285, 0.5614]], "relaxed_in": "r²SCAN", "starting_structure": "a calculated one, made by putting other elements into a structure from the Materials Project or the Crystallography Open Database and relaxing it with the learned potential PET-OMat"}, "values": {"plasma_frequency_eV": 1.89, "rms_fermi_velocity_1e5_m_per_s": 2.64, "resistivity_times_mean_free_path_1e-16_ohm_m2": 38.6, "lowest_plasma_frequency_eV": 0.74, "highest_plasma_frequency_eV": 2.25, "resistivity_times_mean_free_path_along_best_axis_1e-16_ohm_m2": 27.5, "resistivity_times_mean_free_path_along_worst_axis_1e-16_ohm_m2": 198, "spin_polarisation_of_current_percent": 14}, "ground_state": {"method": "r²SCAN", "program": "dft", "energy_above_hull_meV_per_atom": 35, "magnetic_order": "ferrimagnetic", "kind_of_order_is_decided_in_this_method": false}, "notes_on_the_results": {"notes": ["The plasma frequency is 2.25 eV in the ab plane and 0.74 along c, with a root mean square of 1.89.", "The resistivity times λ is 27.5 × 10⁻¹⁶ Ω m² in the ab plane and 198 along c, with a harmonic mean of 38.6.", "The mean plasma frequency is 1.42 eV for the majority spin and 1.24 eV for the minority spin, which add in squares. In these sums the two spins have 0.26 and 0.19 states per eV and atom, with root-mean-square velocities of 2.62 and 2.67 × 10⁵ m/s. With one relaxation time, the current's spin polarisation is 14%, in favour of the majority spin.", "The remaining notes are on the crystal's structure and ground state.", "The magnetic order is undecided, since the lowest states are too close to rank with confidence.", "The Mn ions lie on a symmetry axis and, by a rough count from the net moment, may have their d level partly filled. Uniform strains that split it led to no clearly lower state, but no run started from a Jahn–Teller distortion that alternates from ion to ion. So r²SCAN could have missed a gap that needs such a distortion, or an order of the orbitals or charges."]}, "run_times": {"this_property": ["r²SCAN single point with band energies, 5 runs (13 atoms, 400 k-points, spin-polarised): from 15 s (bands at 32 k-points) to 45 s (bands at 320 k-points) on 16 vCPUs (AMD EPYC), summing to 2.6 min.", "BoltzTraP2, band interpolation and Boltzmann transport, 3 runs (13 atoms, 9 bands): from 3 s (32 irreducible k-points) to 4 s (94 irreducible k-points) on 4 vCPUs (AMD EPYC), summing to 10 s.", "Together these used 43 vCPU-minutes."]}}